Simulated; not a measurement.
{"step": "Co(CH2CHCH2)(CO)3* → Co(CH2CHCH)(CO)3* + H*", "covered_by": "Co*, 32 in the cell, or 20.5 a nm²", "face": "CoSi(100)", "about": "Part of a network of reactions for the thermal atomic layer deposition of CoSi on itself. The slab was cut from the crystal at rev-vdW-DF2's lattice (a = 4.419 Å), and is 7.5 Å thick, with its lowest 50% of atoms held and Co and Si outermost. In rev-vdW-DF2 it had the lowest surface energy, by only 1 to 3%, of 29 endings of 6 low-index faces that aren't polar, each in its smallest cell, at chemical potentials midway between those of the film's equilibria with its two neighbouring solids. In rev-vdW-DF2's tests of this slab with Cl, CO and an adatom, a finer k-mesh than the energies' moved an energy of adsorption by up to 0.008 eV (0.5%), a wider cell (where the site was the same) by 0.005 eV (0.3%), and more held layers by 0.01 eV (0.7%), where the percentages are of those energies' mean size. The clean slab has no moment in rev-vdW-DF2, but r²SCAN+rVV10 has a magnetic state that is 20 meV an atom lower, which isn't used.", "method": "Plane-wave PAW DFT in our DFT code. rev-vdW-DF2 made the structures and vibrations, from starts that learned potentials proposed, and r²SCAN+rVV10, optB88-vdW and RPBE are single points on those structures. optB88-vdW is close kin to rev-vdW-DF2, so their agreement shows little. RPBE has no dispersion, so it binds large fragments too weakly, to the slab and to each other. A star marks what is adsorbed. Energies are electronic, with no zero-point energy unless they say so. PET-MAD ran with D3 dispersion. The slab is Co64Si64, with its lowest 64 atoms held, in a cell of 1.56 nm² by 27.5 Å, with a dipole correction. Its k-mesh is 2×2 shifted for structures and 2×2 shifted for energies, which are extrapolated from a Gaussian smearing of 0.2 eV. Each energy had a search for lower electronic states. rev-vdW-DF2's also tested for a magnet, and the other methods have spin only where it found one. In a bond or a structure the slab's atoms are marked (s) and the layer's (l), and z is from the slab's highest atom under the layer alone. Atoms count as bonded within 1.22 times the sum of their covalent radii plus 0.1 Å, and hollows of different stacking aren't told apart. Wavenumbers are with the slab held still, so by the reduced mass the stretch of a bond to one of its atoms is too low, by up to about half where that atom is much the lighter. The layer is held still too, so the stretch of a heavy atom's bond to one of its light atoms can be several times too low. The layer serves as the surface. Its atoms stay near their places in the lowest arrangement found in which all touch the slab, and none of the slab's moves by over about 1.8 Å. Each energy is taken against that layer alone. Whatever the equation names is added to the whole layer. Whether such a layer would form, or last at a process's temperature, isn't tested here. Each reactant and product is at its lowest found, in a cell of its own with the whole layer.", "the_layer_alone_in_rev-vdW-DF2": {"copies_by_their_bonds": {"Co to 1 Co and 1 Si": 16, "Co to 2 Co and 3 Si": 8, "Co to 3 Co and 2 Si": 8}, "contacts_of_bonding_length_between_copies": {"Co–Co": 96}}, "search": "The learned potential PET-MAD began 18 scans and 40 guesses with the bonds half made, and refined the lowest. DFT tried 2 of its lowest paths, and a lower one may exist. Moves between sites are taken to be faster than the step.", "known_errors": ["Against 15 barriers of small molecules on Ru, Rh, Ir and NiAl, derived from measurements (three are those of functionals that match molecular beams, one of them RPBE), the mean absolute error was 0.41 eV (46% of the mean size) in rev-vdW-DF2, 0.50 (55%) in r²SCAN+rVV10, 0.35 (39%) in optB88-vdW and 0.16 (18%) in RPBE. On average rev-vdW-DF2 put the 7 from the gas 0.56 eV (77%) too low, the 5 splittings on the surface 0.29 eV (31%) too low and the 3 recombinations 0.28 eV (22%) too high. In rev-vdW-DF2, 29 differences between them of over 0.2 eV (0.87 on average) were 58% off, and 86% had the right sign. So rev-vdW-DF2 missed our pass mark (0.2 eV and 25%, with differences under 50% off and 85% right in sign). RPBE met it. Trends between faces are barely tested. No measured case had a halogen, a precursor or a large ligand, or was on Mo or a silicide.", "In all 26 whole reactions that were checked against tabulated enthalpies (of metal halides, carbonyls and RuO₄), all four methods put the way from the gaseous precursor to the film too far uphill, by a mean 1.6 to 1.9 eV a molecule (47% to 57% of the mean size). Their spread doesn't show this error, and how it's shared among the steps is unknown.", "That check is of clean faces. Among spectators only two values were checked, water's binding among O on Ru and CO's barrier to burning among O on Rh (with 0.44 of a layer, against the measured 0.5), and the mean absolute error was 0.18 eV (20% of the mean size) in rev-vdW-DF2, 0.33 (37%) in r²SCAN+rVV10, 0.18 (21%) in optB88-vdW and 0.27 (30%) in RPBE. These are too few for a pass.", "A lower arrangement may exist. A fragment that is no step's reactant has seldom had such a start.", "Of 161 random states and tops on covered faces, a search twice as long from another seed found one lower by over 0.1 eV for 29 (18%), by 1.12 eV at most, and only a higher one for 25. It found one for 1 of the 2 that had none.", "In 14 random cases with no spin in the narrower cells, VASP's r²SCAN+rVV10 gave the saddles' heights over their two ends within 0.008 eV of this program's on average (1.0% of their mean size), and 0.04 eV at worst."], "outcome": "The top is a saddle that was converged on DFT's forces, with a negative curvature along its mode. DFT relaxations from its two sides gave the structures before and after it. Those could stop at 0.05 eV/Å, so either may be a shelf and no true minimum. It's the highest point of a path of several stages, not all of which DFT followed.", "top_above_the_reactants_eV": {"covered": {"rev-vdW-DF2": 0.9, "r²SCAN+rVV10": 0.86, "optB88-vdW": 0.94, "RPBE": 1.0, "range": "0.14 eV, 15% of their mean size (0.08 eV without RPBE)"}}, "top_above_the_free_molecule_eV": {"covered": {"rev-vdW-DF2": -3.21, "optB88-vdW": -2.94, "RPBE": -0.43, "signs": "agree"}, "clean": {"rev-vdW-DF2": -1.46, "r²SCAN+rVV10": -1.76, "optB88-vdW": -1.4, "RPBE": 0.11}}, "rise_of_the_top_from_the_clean_face_eV": {"rev-vdW-DF2": -1.75, "optB88-vdW": -1.53, "RPBE": -0.54, "range": "1.21 eV, 95% of their mean size (0.22 eV without RPBE)", "signs": "agree"}, "rates": {"about": "By transition-state theory, at kT/h over the highest in free energy of the top and the two sides, with no tunnelling, diffusion or count of equivalent paths. Where two fragments meet, a constant is per site, and is to be multiplied by both coverages. The adsorbate's atoms vibrate harmonically on a rigid slab, with imaginary modes and those under 50 cm⁻¹ raised to that, which understates the entropy of what is loosely bound. They leave out the layer's own vibrations and the entropy of its arrangements. The products apart have no energy here, so no rise to them is counted.", "°C": [200, 300, 400], "forward": {"rev-vdW-DF2_zero_point_change_to_the_top_eV": -0.14, "rev-vdW-DF2_prefactor_over_the_top_at_300_°C_per_s": "1.2e+13", "log10_rate_constant_per_s": {"rev-vdW-DF2": [4.9, 6.4, 7.4], "r²SCAN+rVV10": [5.3, 6.7, 7.7], "optB88-vdW": [4.4, 6.0, 7.1], "RPBE": [3.8, 5.5, 6.7], "range": [1.5, 1.2, 1.0], "range_without_RPBE": [0.9, 0.7, 0.6]}}, "from_the_gas": {"about": "Of an ideal gas that is trapped at every collision, and then either leaves or takes this step, on 15 sites a nm².", "collisions_per_site_and_s_at_10_Pa": [6000.0, 5400.0, 5000.0], "log10_chance_per_collision": {"rev-vdW-DF2": [0.0, 0.0, 0.0], "r²SCAN+rVV10": [0.0, 0.0, 0.0], "optB88-vdW": [0.0, 0.0, 0.0], "RPBE": [-1.0, -1.9, -2.6], "range": [1.0, 1.9, 2.6], "range_without_RPBE": [0.0, 0.0, 0.0]}}}, "in_rev-vdW-DF2": {"apart": {"Co(CH2CHCH2)(CO)3*": "Co to 5 Co; C to 2 Co; C to 1 Co (×2); C to 3 Co (×2); O to 2 Co; O to 1 Co"}, "along_the_path": {"before": {"eV_against_the_top_on_the_structures_mesh": -0.9, "parting_C2–H4_Å": 1.11, "bonded": "Co to 5 Co; C to 2 Co; C to 1 Co (×2); C to 3 Co (×2); O to 2 Co; O to 1 Co"}, "top": {"eV_against_the_top_on_the_structures_mesh": 0.0, "parting_C2–H4_Å": 1.73, "bonded": "Co to 5 Co; C to 2 Co; H to 1 Co; C to 1 Co (×2); C to 3 Co (×2); O to 2 Co; O to 1 Co"}, "after": {"eV_against_the_top_on_the_structures_mesh": -0.43, "parting_C2–H4_Å": 2.77, "bonded": "Co to 5 Co; C to 2 Co; H to 3 Co; C to 1 Co (×2); C to 3 Co (×2); O to 2 Co; O to 1 Co"}}, "at_the_top": {"bonds_to_the_slab_Å": {"Co1–Co(l)": [2.43, 2.45, 2.49, 2.56, 2.69], "C2–Co(l)": [1.89, 2.06], "H4–Co(l)": [1.52], "C5–Co(l)": [2.1], "C10–Co(l)": [2.35], "C12–Co(l)": [1.89, 2.03, 2.12], "O13–Co(l)": [2.06, 2.09], "C14–Co(l)": [1.93, 2.06, 2.15], "O15–Co(l)": [1.97]}, "own_bonds_Å": {"C2–C5": 1.42, "Co1–C7": 2.11, "C5–C7": 1.47, "Co1–C10": 1.77, "C10–O11": 1.16, "Co1–C12": 1.87, "C12–O13": 1.29, "Co1–C14": 1.92, "C14–O15": 1.25}, "bader_charge_e": -1.71, "bader_charges_e": {"Co1": 0.48, "C2": -0.29, "C5": -0.09, "C7": -0.11, "C10": 0.84, "O11": -1.1, "C12": 0.22, "O13": -1.07, "C14": 0.34, "O15": -1.07}, "work_function_eV": {"the_layer_alone": 5.01, "with_it": 5.06}, "moment_of_the_cell_μB": {"the_layer_alone": 54.99, "with_it": 50.45}, "wavenumbers_cm-1": "777i 57 67 102 150 158 161 178 186 203 249 293 302 327 340 344 349 378 400 402 422 438 458 488 505 561 637 747 810 943 966 991 1079 1166 1231 1239 1358 1410 1430 1786 1934 3006 3013 3019 3094", "structure_Å": "Co1 0.00 0.00 3.43; C2 3.24 -0.29 3.64; H3 2.96 -1.33 3.85; H4 4.92 -0.65 3.55; C5 2.48 0.64 4.40; H6 2.83 1.68 4.52; C7 1.26 0.23 5.11; H8 1.29 -0.76 5.56; H9 0.84 1.00 5.76; C10 -1.44 0.11 4.45; O11 -2.26 0.17 5.27; C12 0.32 1.79 3.00; O13 0.13 2.92 3.61; C14 0.50 -1.84 3.31; O15 1.16 -2.65 4.01; Co(l) -1.02 -2.13 2.14; Co(l) -0.22 1.33 1.25; Co(l) 0.90 -1.00 1.38; Co(l) -2.09 0.07 2.19; Co(l) 2.09 0.82 2.35; Co(l) 4.45 -0.10 2.22; Co(l) 1.38 3.20 2.01; Co(l) -1.00 3.95 2.19; Co(l) 1.39 -3.29 2.16"}}, "notes": ["The two faces' tops are bound in unlike ways, so their difference includes a change of path."], "doubts": ["Some of these results are doubtful; see the notes after them."], "notes_on_the_results": {"doubts": ["Co(CH2CHCH2)(CO)3* has a moment, but r²SCAN+rVV10 would make the whole slab a magnet. So that method ran without spin, and its energy includes rev-vdW-DF2's change with spin, of -5.56 eV.", "Co(CH2CHCH2)(CO)3* has a moment in RPBE that differs from rev-vdW-DF2's by over 2 μB, so that energy may include the slab's own magnetism.", "In rev-vdW-DF2 2 of 4 starts of Co(CH2CHCH2)(CO)3* didn't stay as they were. The lowest of those became Co(CH2CHCH2)(CO)2* + CO*, 0.58 eV below the given state, which may be short-lived.", "On PET-MAD 14 of 112 starts of Co(CH2CHCH2)(CO)3* broke up, so it may split as it lands. Its state is only the lowest that stayed whole.", "The top has a moment, but r²SCAN+rVV10 would make the whole slab a magnet. So that method ran without spin, and its energy includes rev-vdW-DF2's change with spin, of -5.47 eV.", "The top has a moment in RPBE that differs from rev-vdW-DF2's by over 2 μB, so that energy may include the slab's own magnetism.", "The layer alone has a moment, but r²SCAN+rVV10 would make the whole slab a magnet. So that method ran without spin, and its energy includes rev-vdW-DF2's change with spin, of -6.51 eV.", "The clean face's top has a moment, but r²SCAN+rVV10 would make the whole slab a magnet. So that method ran without spin, and its energy includes rev-vdW-DF2's change with spin, of -0.00 eV."]}, "run_times": ["a search for a fragment's layers with the learned potential PET-MAD (165 atoms): 9,446 s on 16 vCPUs (AMD EPYC).", "anneals by molecular dynamics, and relaxations with a learned potential, and not DFT (160 atoms): 124 s on one shared H100.", "relaxations with a learned potential, and not DFT (160 atoms): 2 s on one shared H100.", "rev-vdW-DF2 relaxation of a slab in our DFT code, 4 runs (160 atoms): 483 to 549 s each on 16 vCPUs (AMD EPYC).", "rev-vdW-DF2 single point on a slab in our DFT code, with a search for lower electronic states, 6 runs (160 to 175 atoms): 72 to 1,411 s each on 16 vCPUs (AMD EPYC, Intel Xeon).", "a search for a fragment's poses with the learned potential PET-MAD (175 atoms): 3,694 s on 16 vCPUs (AMD EPYC).", "a search for a step's saddles with the learned potential PET-MAD (175 atoms): 3,477 s on 16 vCPUs (AMD EPYC).", "rev-vdW-DF2 search for a saddle and its ends in our DFT code, with the learned potential PET-MAD choosing the steps (175 atoms): 6,005 s on 16 vCPUs (AMD EPYC).", "r²SCAN+rVV10 single point on a slab in our DFT code, with a search for lower electronic states, 2 runs (160 to 175 atoms): 384 to 435 s each on 16 vCPUs (AMD EPYC, Intel Xeon).", "optB88-vdW single point on a slab in our DFT code, with a search for lower electronic states, 2 runs (160 to 175 atoms): 608 to 1,355 s each on 16 vCPUs (AMD EPYC).", "RPBE single point on a slab in our DFT code, with a search for lower electronic states, 2 runs (160 to 175 atoms): 1,016 to 1,624 s each on 16 vCPUs (AMD EPYC).", "rev-vdW-DF2 force constants of an adsorbate by finite differences in our DFT code, 3 runs (175 atoms): 2,327 to 7,861 s each on 16 vCPUs (AMD EPYC, Intel Xeon)."]}